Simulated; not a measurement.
{"formula": "NaPtUSe3", "space_group": "Cmcm", "property": "magnetic ground state among collinear orders", "method": {"name": "r²SCAN", "program": "dft", "known_error": "On compounds of Ce, Yb and the actinides in our tests, it told rightly whether a magnet has a net moment or is an antiferromagnet in 29 of 41, and gave moments to 30 of 43 that have no magnetic order. Its competing phases and elements may have used any of our builds. Put on one zero, their energies agreed within 0.13 meV per atom in nine of ten, but about one magnetic run in fifty ended in another state."}, "notes": ["The moments are spins alone, and a site's is that within a sphere whose radius is about 0.4 of its atom's shortest bond.", "A label such as Se1 counts that element's sites, in the structure's order.", "The values with spin–orbit coupling rest on a further run, with no atom moved and the spins started along c. All the others leave it out. A small change in an actinide's spin doesn't show that the coupling matters little.", "A partly filled 5f shell has several states in r²SCAN, and a calculation can end in one that is up to 0.1 eV per atom above the lowest, with another gap and another ranking of the magnetic orders.", "The moments on uranium are the spins alone, without the orbital moment, which opposes the spin and is usually as large or larger. The real moments on uranium, and their order, may be quite different, or they may vanish.", "r²SCAN puts the filled 5f levels of uranium too high and the empty ones too low, which can close a gap.", "r²SCAN can give a metal moments that are too large, or that the real one lacks, and can choose the wrong order."], "caution": "Some of these results are doubtful; see the notes after them.", "values": {"magnetic_order": "antiferromagnetic", "kind_of_order_is_decided_in_this_method": false, "net_moment_μB_per_formula_unit": 0.0, "site_moments_μB": {"Pt": [0.12, -0.12], "U": [1.87, -1.87], "Se1": [0.05, -0.05], "Se2": [0.08, -0.08]}, "with_spin_orbit": {"sizes_of_spin_moments_μB": {"U": 1.68}}, "without_it_on_the_same_k_points": {"sizes_of_spin_moments_μB": {"U": 1.88}}, "list_of_orders": [{"order": "the ground state's order (spins opposed in none of the U–U pairs at 3.92 Å, none at 5.24 Å and all at 7.33 Å)", "energy_meV_per_magnetic_atom": -3.4}, {"order": "parallel spins", "energy_meV_per_magnetic_atom": 0}, {"order": "spins opposed in none of the U–U pairs at 3.92 Å, half at 5.24 Å and all at 7.33 Å", "energy_meV_per_magnetic_atom": 11.7}, {"order": "spins opposed in none of the U–U pairs at 3.92 Å, half at 5.24 Å and none at 7.33 Å", "energy_meV_per_magnetic_atom": 13.3}, {"order": "spins opposed in all of the U–U pairs at 3.92 Å, none at 5.24 Å and half at 7.33 Å", "energy_meV_per_magnetic_atom": 65}]}, "structure": {"cell": {"a": 3.921, "b": 14.133, "c": 10.486}, "sites": [["Na", "4c", 0, 0.2318, 0.25], ["Pt", "4c", 0, 0.525, 0.25], ["U", "4a", 0, 0, 0], ["Se", "4c", 0, 0.9151, 0.25], ["Se", "8f", 0, 0.3607, 0.5632]], "relaxed_in": "r²SCAN", "starting_structure": "a calculated one from the Alexandria database"}, "ground_state": {"method": "r²SCAN", "program": "dft", "energy_above_hull_meV_per_atom": 87}, "notes_on_the_results": {"notes": ["By their coarse meshes of k-points, the list's energies can be several meV off.", "The magnetic order is undecided, since the lowest states are too close to rank with confidence. One of them has a net moment of 1.6 μB per formula unit, and the values are for another. Spins are parallel out to 6.55 Å, and opposed in all of the U–U pairs at 7.33 Å and in none at 7.84 Å. The spins form alternating (010) layers, 7.1 Å apart.", "This is the lowest state found from ten collinear starts. The list's distances and energies, per U, are from rougher runs with fewer k-points, on the structure relaxed from parallel spins. With the full k-points, and relaxed only where that promised a gain, this state lies 2.9 meV per U below parallel spins. Relaxing this order promised next to no gain, so its structure is the one to which the parallel start relaxed. The list leaves out further states, from +50 up."]}}